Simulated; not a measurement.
{"formula": "LiAcNbN3", "space_group": "C2/c", "property": "refractive index and optical absorption", "method": {"name": "r²SCAN by independent particles, moved to HSE06's gap, without excitons, local fields, phonons or spin–orbit coupling", "program": "dft", "known_error": "In our tests on 54 crystals with direct gaps over 1.2 eV, it missed the refractive index measured below the gap by 3% on average, while Abbe numbers were about a quarter too high, and absorption near the edge was often only half the measured."}, "notes": ["The onsets share the error of HSE06's gap. In our tests on 150 semiconductors to which it gave 1 to 4 eV, HSE06 missed the measured gap by 0.3 eV on average, and was up to about 1 eV too narrow in ionic ones.", "Coordinates of k are in the reciprocal axes of the conventional cell.", "The remaining notes are on the crystal's structure and ground state.", "The gap in r²SCAN is typically 20 to 30% too narrow, by our tests."], "structure": {"cell": {"a": 5.565, "b": 11.015, "c": 5.58, "beta": 101.43}, "sites": [["Li", "4e", 0, 0.063, 0.25], ["Ac", "4e", 0, 0.7644, 0.25], ["Nb", "4e", 0, 0.4502, 0.25], ["N", "4e", 0, 0.2704, 0.25], ["N", "8f", 0.2294, 0.4504, 0.9877]], "relaxed_in": "r²SCAN", "starting_structure": "a calculated one from the Alexandria database"}, "values": {"refractive_index_at_long_wavelengths": 2.74, "electronic_permittivity": 7.53, "refractive_index_at_589_nm": 3.06, "refractive_index_at_589_nm_by_polarisation": {"nearly perpendicular to the bc plane": 2.84, "along b": 3.06, "at 7° from c": 3.26}, "birefringence_at_long_wavelengths": 0.252, "birefringence_at_589_nm": 0.42, "abbe_number": null, "onset_of_direct_absorption_at_1_per_μm_eV": 2.37, "onset_above_band_gap_eV": 0.59, "onset_of_direct_absorption_at_10_per_μm_eV": 2.76, "direct_absorption_at_589_nm_per_μm": 0, "efficiency_of_an_ideal_solar_cell_0.5_μm_thick_by_direct_absorption_percent": 11.7}, "ground_state": {"method": "r²SCAN", "program": "dft", "energy_above_hull_meV_per_atom": 9, "magnetic_order": "none"}, "notes_on_the_results": {"notes": ["Every transition is moved up by 0.52 eV, which makes the least direct gap 2.11 eV, as in HSE06. The band gap in HSE06 is 1.78 eV, and without phonons nothing is absorbed between the two.", "The transition across r²SCAN's least direct gap, at the zone-boundary point k = (0, 1, 0), is forbidden or nearly so: its Kane energy 2|p|²/m is under 0.01 eV. The first transition at that point whose mean Kane energy is 1 eV or more lies 1.58 eV higher.", "Some polarisation reaches 1 per μm at 2.33 eV, and at 2.64 eV all of them do, a spread of 0.30 eV. The first polarisation lies along b and the last at 43° from a, 90° apart.", "Up to 9 eV, the mean ε₂, smoothed by 0.1 eV, has peaks of 7.0 at 3.6 eV and 8.9 at 7.9 eV.", "The mean index rises by 0.3886 from 656 to 486 nm, for an Abbe number of 5.3, which doesn't count, since the crystal absorbs at or near those wavelengths.", "Sunlight (AM1.5G) offers 20.2 mA/cm² above the band gap of 1.78 eV, of which a film 500 nm thick on a mirror, with no reflection at its front, absorbs 8.8 by direct transitions. With only the radiative loss of a perfect absorber with that gap, a film's efficiency would be 11.7%. With so indirect a gap a real film also absorbs with a phonon's help, as silicon does, and could be far more efficient."]}, "run_times": {"this_property": ["HSE06 single point with band energies (12 atoms, 96 k-points, bands at 3 k-points): 34 s on 16 vCPUs (Intel Xeon).", "r²SCAN single point with independent-particle optics, 2 runs (12 atoms, 5×5×5 k-mesh): 29 s (1 k-point for the optics, 52 empty bands) and 12 min (71 empty bands, k·p interpolation between the k-points) on 4 vCPUs (Intel Xeon).", "Together these used 57 vCPU-minutes."]}}